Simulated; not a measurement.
{"formula": "Ba2La3Ti3NbO15", "space_group": "P3c1", "property": "Bader charges", "method": {"name": "r²SCAN, with Bader's analysis of the density", "program": "our DFT code", "known_error": "In our tests on over 100 crystals, our DFT code's and VASP's mean charges of an element differed by 0.01 e in the median, and by about 0.3 e at most, in perchlorates, where our DFT code's match a calculation with all the electrons."}, "notes": ["Sites are numbered by element in the order of the structure's list, and are given only where an element's atoms differ by 0.05 e or more.", "A Bader charge is not an oxidation state: in a salt it's usually smaller, and in an alloy it also counts how the atoms share the space.", "Our own script averages the atoms' charges, and gives any maximum of the density on a bond between two like atoms of a non-metal or metalloid to those atoms.", "The remaining notes are on the crystal's structure and ground state.", "In a wide-gap oxide of Ti, V, Nb, Ta, Mo or W, the gap in r²SCAN is typically 0 to 15% below the measured edge of absorption, by our tests."], "values": {"mean_charges_e": {"Ba": 1.61, "La": 2.18, "Ti": 2.3, "Nb": 2.78, "O": -1.29}, "charges_of_unlike_sites_e": {"Ti1": 2.33, "Ti2": 2.31, "Ti3": 2.26, "O1": -1.24, "O2": -1.32, "O3": -1.26, "O4": -1.34, "O5": -1.31}, "mean_basin_volumes_Å3": {"Ba": 21.9, "La": 17.6, "Ti": 6.9, "Nb": 9.0, "O": 12.8}}, "structure": {"cell": {"a": 5.628, "c": 23.19}, "sites": [["Ba", "2a", 0, 0, 0], ["Ba", "2b", "1/3", "2/3", 0.0714], ["La", "2a", 0, 0, 0.1735], ["La", "2b", "1/3", "2/3", 0.3859], ["La", "2c", "2/3", "1/3", 0.2812], ["Ti", "2a", 0, 0, 0.3307], ["Ti", "2b", "1/3", "2/3", 0.2314], ["Ti", "2c", "2/3", "1/3", 0.1293], ["Nb", "2c", "2/3", "1/3", 0.4361], ["O", "6d", 0.0062, 0.4677, 0.4715], ["O", "6d", 0.1099, 0.3337, 0.2848], ["O", "6d", 0.3329, 0.1373, 0.0954], ["O", "6d", 0.3377, 0.1116, 0.8752], ["O", "6d", 0.4497, 0.0015, 0.6922]], "relaxed_in": "r²SCAN", "starting_structure": "a calculated one from the Materials Project"}, "ground_state": {"method": "r²SCAN", "program": "our DFT code", "energy_above_hull_meV_per_atom": 7, "magnetic_order": "none"}, "run_times": {"this_property": ["Our DFT code, r²SCAN single point with Bader charges (48 atoms, 98 k-points): 64 s on 16 vCPUs (Intel Xeon)."]}}